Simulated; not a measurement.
{"series": "K through openings in monolayer 1T-HfSe₂", "what_changes": "the opening", "about": "These values are gathered from the members' own records, and the series may have further members that aren't given here. A pair of members is compared in the methods that have both. The methods disagree on it if two put it in opposite orders, each by more than any stated margin, and it's otherwise too close to tell if one is within that margin. Signs are counted likewise. A percentage is null where the mean size is within the margin. Agreement between methods doesn't show that they're right.", "quantities": [{"quantity": "the barrier for one neutral atom to pass through, from where it lands on the upper face (0 where it falls into the opening; a low one can hide a deep trap, as it leaves out the energy to get away), in eV", "methods_and_checks": ["Plane-wave PAW DFT in our DFT code, on a neutral, free-standing sheet. r²SCAN+rVV10 (in TaS₂ and NbS₂, rev-vdW-DF2) relaxed the minima and paths, which the learned potential PET-MAD-S 1.6 proposed, and the other functionals are single points at its structures. The barriers are unchecked, as we found no measured one for a metal's passage through a known opening. Against related measurements, mostly on supported sheets or bulk crystals, r²SCAN+rVV10 missed two of our marks. Taking a top under the free atom's energy plus 0.3 eV as passable, it gave 4 of 5 reported outcomes (3 of them inferred with DFT's help), but not the only one that was blocked, Au at bilayer silica. For K on graphene it gave a binding 46% (0.46 eV) stronger, and a height just over 7% lower, than those on graphite, against marks of 25% and 7%. It met our marks on 6 bond lengths in graphene's holes (1.2% off on average; 4 are EXAFS fits of N-doped carbon powders) and on adatoms' sites and magnetism (5 of 6 right, but not Co's site). The search can miss a lower path or minimum. A second one, with other random starts and twice the effort, moved 5 of 58 random cases' barriers by over 0.1 eV: one down by 0.4 eV (53%), and four up by 8 to 14%. Another learned potential led DFT to a barrier over 0.1 eV lower in 2 of 27 (by 4 to 5%), and to such a deeper minimum in 1 of 28 (by 7% of its binding). Cells about twice as large moved 10 barriers by 0.05 eV on average (1.5% of their mean, but 45% of the smallest), and their binding energies by up to 7%, though the cases that depend most on the k-mesh weren't among them. In 4 cases VASP, on the same structures, differed by up to 0.02 eV in the barrier (at most 8%) and up to 0.13 eV in the binding energy (29% of that one)."], "members": [{"member": "no defect", "note": "The finer k-mesh moved r²SCAN+rVV10's barrier from 5.59 to 6.34 eV, so it probably depends on the cell's size too. On that mesh the guest leaves a band partly filled, which at this coverage costs an energy that a lone atom wouldn't pay.", "r²SCAN+rVV10": 6.34, "HSE06+rVV10": 6.4, "rev-vdW-DF2": 5.62, "RPBE": 5.59}, {"member": "one Se vacancy in the upper face", "note": "The finer k-mesh moved r²SCAN+rVV10's barrier from 4.62 to 5.08 eV, so it probably depends on the cell's size too. On that mesh the guest leaves a band partly filled, which at this coverage costs an energy that a lone atom wouldn't pay.", "r²SCAN+rVV10": 5.08, "HSE06+rVV10": 5.06, "rev-vdW-DF2": 4.48, "RPBE": 4.63}, {"member": "two Se vacancies, one in each face and as close as they can be", "r²SCAN+rVV10": 2.34, "HSE06+rVV10": 2.32, "rev-vdW-DF2": 2.09, "RPBE": 2.38}], "agreement": {"margin": 0.1, "all methods": {"on_each_member's_sign": {"agree": 3, "disagree": 0}, "on_each_pair's_order": {"agree": 3, "disagree": 0}}, "HSE06+rVV10 against r²SCAN+rVV10": {"on_each_member's_sign": {"agree": 3, "disagree": 0}, "on_each_pair's_order": {"agree": 3, "disagree": 0}, "mean_difference": 0.00667, "mean_absolute_difference_as_percent_of_the_mean_size": 0.7, "mean_absolute_difference_in_changes_between_members_as_percent_of_their_mean_size": 2.0}, "rev-vdW-DF2 against r²SCAN+rVV10": {"on_each_member's_sign": {"agree": 3, "disagree": 0}, "on_each_pair's_order": {"agree": 3, "disagree": 0}, "mean_difference": -0.523, "mean_absolute_difference_as_percent_of_the_mean_size": 11.4, "mean_absolute_difference_in_changes_between_members_as_percent_of_their_mean_size": 11.7}, "RPBE against r²SCAN+rVV10": {"on_each_member's_sign": {"agree": 3, "disagree": 0}, "on_each_pair's_order": {"agree": 3, "disagree": 0}, "mean_difference": -0.387, "mean_absolute_difference_as_percent_of_the_mean_size": 9.0, "mean_absolute_difference_in_changes_between_members_as_percent_of_their_mean_size": 19.8}}}, {"quantity": "the atom's binding energy in the deepest minimum that was found at the opening with the sheet's atoms in their places, from the free atom (positive where it binds), in eV", "methods_and_checks": ["Plane-wave PAW DFT in our DFT code, on a neutral, free-standing sheet. r²SCAN+rVV10 (in TaS₂ and NbS₂, rev-vdW-DF2) relaxed the minima and paths, which the learned potential PET-MAD-S 1.6 proposed, and the other functionals are single points at its structures. The barriers are unchecked, as we found no measured one for a metal's passage through a known opening. Against related measurements, mostly on supported sheets or bulk crystals, r²SCAN+rVV10 missed two of our marks. Taking a top under the free atom's energy plus 0.3 eV as passable, it gave 4 of 5 reported outcomes (3 of them inferred with DFT's help), but not the only one that was blocked, Au at bilayer silica. For K on graphene it gave a binding 46% (0.46 eV) stronger, and a height just over 7% lower, than those on graphite, against marks of 25% and 7%. It met our marks on 6 bond lengths in graphene's holes (1.2% off on average; 4 are EXAFS fits of N-doped carbon powders) and on adatoms' sites and magnetism (5 of 6 right, but not Co's site). The search can miss a lower path or minimum. A second one, with other random starts and twice the effort, moved 5 of 58 random cases' barriers by over 0.1 eV: one down by 0.4 eV (53%), and four up by 8 to 14%. Another learned potential led DFT to a barrier over 0.1 eV lower in 2 of 27 (by 4 to 5%), and to such a deeper minimum in 1 of 28 (by 7% of its binding). Cells about twice as large moved 10 barriers by 0.05 eV on average (1.5% of their mean, but 45% of the smallest), and their binding energies by up to 7%, though the cases that depend most on the k-mesh weren't among them. In 4 cases VASP, on the same structures, differed by up to 0.02 eV in the barrier (at most 8%) and up to 0.13 eV in the binding energy (29% of that one)."], "members": [{"member": "no defect", "note": "The finer k-mesh moved r²SCAN+rVV10's barrier from 5.59 to 6.34 eV, so it probably depends on the cell's size too. On that mesh the guest leaves a band partly filled, which at this coverage costs an energy that a lone atom wouldn't pay.", "r²SCAN+rVV10": 2.67, "HSE06+rVV10": 2.56, "rev-vdW-DF2": 2.5, "RPBE": 2.18}, {"member": "one Se vacancy in the upper face", "note": "In r²SCAN+rVV10 a minimum away from the opening lies 0.16 eV deeper. The finer k-mesh moved r²SCAN+rVV10's barrier from 4.62 to 5.08 eV, so it probably depends on the cell's size too. On that mesh the guest leaves a band partly filled, which at this coverage costs an energy that a lone atom wouldn't pay.", "r²SCAN+rVV10": 2.44, "HSE06+rVV10": 2.37, "rev-vdW-DF2": 2.19, "RPBE": 1.95}, {"member": "two Se vacancies, one in each face and as close as they can be", "r²SCAN+rVV10": 2.44, "HSE06+rVV10": 2.41, "rev-vdW-DF2": 2.22, "RPBE": 1.94}], "agreement": {"margin": 0.1, "all methods": {"on_each_member's_sign": {"agree": 3, "disagree": 0}, "on_each_pair's_order": {"agree": 2, "disagree": 0, "too_close_to_tell": 1}}, "HSE06+rVV10 against r²SCAN+rVV10": {"on_each_member's_sign": {"agree": 3, "disagree": 0}, "on_each_pair's_order": {"agree": 2, "disagree": 0, "too_close_to_tell": 1}, "mean_difference": -0.07, "mean_absolute_difference_as_percent_of_the_mean_size": 2.8, "mean_absolute_difference_in_changes_between_members_as_percent_of_their_mean_size": 34.8}, "rev-vdW-DF2 against r²SCAN+rVV10": {"on_each_member's_sign": {"agree": 3, "disagree": 0}, "on_each_pair's_order": {"agree": 2, "disagree": 0, "too_close_to_tell": 1}, "mean_difference": -0.213, "mean_absolute_difference_as_percent_of_the_mean_size": 8.5, "mean_absolute_difference_in_changes_between_members_as_percent_of_their_mean_size": 34.8}, "RPBE against r²SCAN+rVV10": {"on_each_member's_sign": {"agree": 3, "disagree": 0}, "on_each_pair's_order": {"agree": 2, "disagree": 0, "too_close_to_tell": 1}, "mean_difference": -0.493, "mean_absolute_difference_as_percent_of_the_mean_size": 19.6, "mean_absolute_difference_in_changes_between_members_as_percent_of_their_mean_size": 4.3}}}]}